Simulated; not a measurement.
{"material": "amorphous Sc₀.₉Hf₀.₁O₁.₅₅ on InP", "family": "amorphous insulators on silicon, germanium and other cubic channels", "design": {"channel": "InP", "host": "Sc", "guest": "Hf", "share": 0.1, "nitrogen": 0}, "what": "one periodic stack of amorphous Sc₀.₉Hf₀.₁O₁.₅₅ and InP(001), with two interfaces", "formula": "Hf6In48Sc52O102P40", "method": "A stack is periodic, with two abrupt interfaces on InP(001), and has no native oxide, interlayer, hydrogen or fixed charge. Both of the channel's faces end in In. The insulator has just enough extra anions to take the electrons of the faces' cut bonds. The insulator was melted and quenched between the faces by the learned potential PET-MAD, with every mass set to 25 u, under restraints that keep the channel whole, its back bonds free of anions, the anions apart and the film unpolarised. Then r²SCAN relaxed it for up to about eight steps at one k-point, with the channel's inner planes held, and lined up the two sides by the potentials at their atoms. The insulator's edges are medians over 6 cells of the glass alone, which PET-MAD quenched and r²SCAN relaxed. They are from PBE0 with 1/ε∞ of exact exchange, in one snapshot of PET-MAD's zero-point and 300 K vibrations. The channel's edges are HSE06's at r²SCAN's lattice, with the valence edge raised as spin–orbit coupling raises r²SCAN's. The code is our DFT code, but for the channel's lattice and spin–orbit shift and the glass's ε∞, which are VASP's.", "check_against_measurements": {"summary": "This method failed its check, against internal photoemission from one group on 12 channels and photoemission from seven groups on silicon. Between channels, a change in the insulator's conduction edge over the channel's valence edge was 0.68 eV off (root mean square), where 0.5 was allowed and predicting no change gives 0.70. A change of insulator was 0.69 eV off for electrons, against 0.64, and 0.87 for holes, against 0.92. Without silica, both were about twice as far off as predicting no change. Against internal photoemission, the conduction edges of insulators other than silica lay 0.5 eV too low on silicon, on average, and 0.5 eV too high on germanium. Barriers for holes were 0.7 eV too high on average, and Al₂O₃'s and HfO₂'s on silicon 0.9 to 2.3 eV too high. Nine of the alloy channels weren't compared, SiGe among them. The channel's gap, which the barrier for electrons subtracts, is unchecked, as are the density, the permittivity and the bonds.", "properties": {}}, "caveats": ["The potential feels no long-range field, and it sets where the ions near the interface end up, and so the interface's dipole. Melting eight pairs again in r²SCAN moved their mean barriers by up to 0.7 eV, and the standard errors leave that out.", "A stack has a gap if r²SCAN gives it over 0.3 eV at its one k-point. The others are averaged in, and the mean is unsound if they are the majority.", "By our own rule, a cell is partly crystallised if its cations' strongest Bragg peak is over half a perfect crystal's. Glassy ones have 0.15 to 0.4 of it, and some lie between.", "The hybrid's gaps of these glasses can miss those of real films by about 2 eV either way. Silica's is 9.9 eV against a measured 8.9 (Afanas'ev and Stesmans, 2000)."], "this_stack": {"electron_barrier_ev": 2.324, "hole_barrier_ev": 2.194, "r2scan_gap_at_one_k_point_ev": 1.771}, "mean_of_all_stacks": {"electron_barrier_ev": 2.581, "hole_barrier_ev": 1.937, "percent_with_a_gap": 100.0}, "partly_crystallised": false, "strongest_bragg_peak_of_the_cations": 0.298, "mean_atom_of_the_channel_faces": {"bonds_to_insulator_anions": 2.312, "bonds_to_insulator_cations": 0.188, "bonds_along_the_face": 0.0, "share_with_under_four_bonds": 0.0}, "largest_force_left_ev_angstrom": 0.099, "quench_ps": 14.1, "structure_from_learned_potential": {"lattice_angstrom": [[11.81, 0.0, 0.0], [0.0, 11.81, 0.0], [0.0, 0.0, 31.212]], "sites_fractional": [["In", 0.0134, 0.0264, 0.4733], ["In", 0.2464, 0.2242, 0.4807], ["In", 0.0303, 0.5035, 0.4841], ["In", 0.246, 0.7642, 0.4608], ["In", 0.5296, 0.0165, 0.4683], ["In", 0.7507, 0.2511, 0.4869], ["In", 0.5085, 0.531, 0.4802], ["In", 0.7461, 0.7267, 0.48], ["P", 0.1399, 0.3732, 0.4314], ["P", 0.3778, 0.1218, 0.4272], ["P", 0.1175, 0.8927, 0.4224], ["P", 0.3829, 0.6323, 0.4244], ["P", 0.6267, 0.3791, 0.4318], ["P", 0.867, 0.1328, 0.4298], ["P", 0.6422, 0.8678, 0.4276], ["P", 0.8889, 0.6197, 0.4316], ["In", 0.0021, 0.2565, 0.3822], ["In", 0.2549, 0.0054, 0.3765], ["In", 0.9958, 0.7483, 0.3794], ["In", 0.2537, 0.5, 0.3801], ["In", 0.5062, 0.2588, 0.3811], ["In", 0.7565, 0.0031, 0.3789], ["In", 0.5076, 0.7552, 0.3778], ["In", 0.7524, 0.4987, 0.3824], ["P", 0.125, 0.125, 0.3311], ["P", 0.375, 0.375, 0.3311], ["P", 0.125, 0.625, 0.3311], ["P", 0.375, 0.875, 0.3311], ["P", 0.625, 0.125, 0.3311], ["P", 0.875, 0.375, 0.3311], ["P", 0.625, 0.625, 0.3311], ["P", 0.875, 0.875, 0.3311], ["In", 0.0, 0.0, 0.2838], ["In", 0.25, 0.25, 0.2838], ["In", 0.0, 0.5, 0.2838], ["In", 0.25, 0.75, 0.2838], ["In", 0.5, 0.0, 0.2838], ["In", 0.75, 0.25, 0.2838], ["In", 0.5, 0.5, 0.2838], ["In", 0.75, 0.75, 0.2838], ["P", 0.125, 0.375, 0.2365], ["P", 0.375, 0.125, 0.2365], ["P", 0.125, 0.875, 0.2365], ["P", 0.375, 0.625, 0.2365], ["P", 0.625, 0.375, 0.2365], ["P", 0.875, 0.125, 0.2365], ["P", 0.625, 0.875, 0.2365], ["P", 0.875, 0.625, 0.2365], ["In", 0.0, 0.25, 0.1892], ["In", 0.25, 0.0, 0.1892], ["In", 0.0, 0.75, 0.1892], ["In", 0.25, 0.5, 0.1892], ["In", 0.5, 0.25, 0.1892], ["In", 0.75, 0.0, 0.1892], ["In", 0.5, 0.75, 0.1892], ["In", 0.75, 0.5, 0.1892], ["P", 0.125, 0.125, 0.1419], ["P", 0.375, 0.375, 0.1419], ["P", 0.125, 0.625, 0.1419], ["P", 0.375, 0.875, 0.1419], ["P", 0.625, 0.125, 0.1419], ["P", 0.875, 0.375, 0.1419], ["P", 0.625, 0.625, 0.1419], ["P", 0.875, 0.875, 0.1419], ["In", 0.001, 0.9983, 0.0934], ["In", 0.2431, 0.2575, 0.0936], ["In", 0.0038, 0.4936, 0.0927], ["In", 0.2592, 0.744, 0.0937], ["In", 0.4967, 0.0014, 0.0947], ["In", 0.7523, 0.2536, 0.0936], ["In", 0.4967, 0.5052, 0.0932], ["In", 0.7486, 0.7512, 0.0937], ["P", 0.1296, 0.379, 0.0409], ["P", 0.3728, 0.1327, 0.0467], ["P", 0.1352, 0.8718, 0.0483], ["P", 0.3785, 0.6254, 0.0393], ["P", 0.6392, 0.3969, 0.0469], ["P", 0.8782, 0.1284, 0.0449], ["P", 0.6167, 0.8742, 0.0475], ["P", 0.8779, 0.6246, 0.0473], ["In", 0.0164, 0.2344, 0.9945], ["In", 0.2432, 0.0128, 0.0009], ["In", 0.014, 0.7389, 0.0028], ["In", 0.2313, 0.5325, 0.9863], ["In", 0.5167, 0.2602, 0.0094], ["In", 0.7312, 0.0149, 0.005], ["In", 0.5182, 0.7437, 0.9907], ["In", 0.7465, 0.5349, 0.9919], ["Sc", 0.798, 0.4857, 0.5397], ["O", 0.0032, 0.5283, 0.6461], ["Sc", 0.2593, 0.2797, 0.6797], ["O", 0.112, 0.787, 0.6827], ["O", 0.8669, 0.8674, 0.8757], ["Hf", 0.0596, 0.9594, 0.9258], ["Sc", 0.4562, 0.8184, 0.5568], ["O", 0.5312, 0.0169, 0.7762], ["O", 0.066, 0.6954, 0.8302], ["Sc", 0.1697, 0.0883, 0.7569], ["Sc", 0.8731, 0.9863, 0.7595], ["Sc", 0.5789, 0.8601, 0.7475], ["Sc", 0.569, 0.1472, 0.9217], ["O", 0.1263, 0.0002, 0.8647], ["Hf", 0.769, 0.8085, 0.8243], ["O", 0.3204, 0.6327, 0.9358], ["O", 0.4649, 0.9648, 0.6053], ["O", 0.5528, 0.2306, 0.8053], ["O", 0.7719, 0.8642, 0.6693], ["O", 0.4079, 0.403, 0.6857], ["Sc", 0.7553, 0.7073, 0.7034], ["O", 0.4009, 0.1231, 0.9086], ["O", 0.5951, 0.0064, 0.874], ["O", 0.4123, 0.8135, 0.7602], ["O", 0.9259, 0.2881, 0.7012], ["O", 0.5013, 0.5828, 0.6476], ["Hf", 0.4192, 0.0179, 0.6673], ["O", 0.3155, 0.8202, 0.5195], ["O", 0.8112, 0.7646, 0.5422], ["Hf", 0.7523, 0.2624, 0.5986], ["Sc", 0.321, 0.5189, 0.8886], ["Sc", 0.0763, 0.5203, 0.5883], ["O", 0.9803, 0.931, 0.5275], ["Sc", 0.8234, 0.5043, 0.6426], ["Sc", 0.0765, 0.8759, 0.8225], ["O", 0.9325, 0.8338, 0.7912], ["Sc", 0.5149, 0.2819, 0.6479], ["O", 0.3446, 0.2778, 0.7542], ["O", 0.5924, 0.7523, 0.6013], ["Sc", 0.8805, 0.4125, 0.8159], ["Sc", 0.9534, 0.8364, 0.6715], ["O", 0.1253, 0.6643, 0.754], ["Sc", 0.2223, 0.7668, 0.6347], ["O", 0.1246, 0.7094, 0.5849], ["O", 0.2447, 0.9439, 0.9381], ["O", 0.8975, 0.3685, 0.5038], ["O", 0.7828, 0.3292, 0.7728], ["O", 0.5203, 0.5081, 0.7699], ["Sc", 0.094, 0.5896, 0.6949], ["O", 0.3444, 0.0514, 0.7284], ["Sc", 0.3385, 0.2807, 0.917], ["Sc", 0.0409, 0.6468, 0.8976], ["Sc", 0.9915, 0.2632, 0.5473], ["O", 0.1181, 0.2362, 0.7885], ["Sc", 0.7029, 0.0232, 0.6736], ["O", 0.9589, 0.9925, 0.6987], ["O", 0.2341, 0.4046, 0.9383], ["O", 0.965, 0.3213, 0.9404], ["O", 0.3755, 0.3647, 0.8654], ["Sc", 0.5567, 0.5714, 0.5846], ["O", 0.7183, 0.5411, 0.5929], ["O", 0.6108, 0.1278, 0.9826], ["O", 0.5547, 0.129, 0.6846], ["O", 0.7306, 0.9717, 0.5947], ["O", 0.7407, 0.9604, 0.9423], ["O", 0.983, 0.4845, 0.7705], ["Sc", 0.7797, 0.5733, 0.8835], ["Hf", 0.9617, 0.6604, 0.7785], ["Sc", 0.7552, 0.2659, 0.7123], ["O", 0.939, 0.4925, 0.874], ["Sc", 0.8189, 0.3262, 0.9019], ["Sc", 0.5888, 0.0372, 0.5683], ["O", 0.5787, 0.6985, 0.714], ["O", 0.9527, 0.8654, 0.9619], ["O", 0.2941, 0.0999, 0.8144], ["O", 0.6881, 0.742, 0.8823], ["O", 0.4888, 0.2982, 0.9458], ["Sc", 0.2821, 0.3623, 0.5652], ["O", 0.833, 0.1651, 0.548], ["O", 0.2302, 0.3628, 0.6275], ["O", 0.0917, 0.6214, 0.9634], ["O", 0.1748, 0.4277, 0.7122], ["Sc", 0.9886, 0.7662, 0.5501], ["O", 0.1122, 0.3842, 0.5474], ["O", 0.337, 0.8538, 0.675], ["Sc", 0.9044, 0.0206, 0.5763], ["O", 0.2559, 0.5296, 0.5809], ["O", 0.8012, 0.1491, 0.6466], ["Sc", 0.3429, 0.5041, 0.6379], ["O", 0.1223, 0.8017, 0.8983], ["O", 0.8244, 0.6791, 0.6423], ["Sc", 0.2059, 0.5999, 0.8098], ["Sc", 0.6324, 0.0876, 0.8194], ["Sc", 0.0532, 0.3366, 0.7403], ["O", 0.1596, 0.5289, 0.8734], ["O", 0.748, 0.4571, 0.9333], ["O", 0.5549, 0.9208, 0.5237], ["O", 0.6811, 0.348, 0.5427], ["O", 0.6876, 0.35, 0.6504], ["O", 0.2412, 0.4403, 0.7989], ["Sc", 0.2981, 0.7881, 0.9105], ["Sc", 0.0745, 0.3796, 0.8952], ["O", 0.1503, 0.6462, 0.4988], ["Sc", 0.2546, 0.7734, 0.7306], ["Hf", 0.758, 0.7972, 0.603], ["O", 0.2496, 0.6237, 0.6702], ["Sc", 0.6278, 0.376, 0.7932], ["O", 0.5848, 0.1962, 0.5957], ["Sc", 0.3673, 0.9575, 0.7888], ["O", 0.4644, 0.8159, 0.9332], ["Sc", 0.4876, 0.7597, 0.6558], ["O", 0.7783, 0.0014, 0.8185], ["O", 0.102, 0.089, 0.971], ["O", 0.3686, 0.8926, 0.8569], ["Sc", 0.4629, 0.6644, 0.7917], ["Sc", 0.0452, 0.1495, 0.844], ["O", 0.8844, 0.6589, 0.9229], ["Sc", 0.5096, 0.2883, 0.5402], ["O", 0.3644, 0.7342, 0.6034], ["O", 0.6736, 0.5785, 0.5056], ["O", 0.9546, 0.0807, 0.8999], ["O", 0.9378, 0.8595, 0.6058], ["O", 0.3682, 0.1775, 0.6501], ["O", 0.8796, 0.3766, 0.5929], ["O", 0.02, 0.0395, 0.7909], ["O", 0.5936, 0.1473, 0.5089], ["O", 0.3402, 0.2186, 0.5383], ["O", 0.417, 0.4074, 0.5116], ["O", 0.4588, 0.3967, 0.5968], ["Sc", 0.4848, 0.1827, 0.7459], ["O", 0.7556, 0.0934, 0.7306], ["O", 0.7293, 0.4273, 0.8474], ["Sc", 0.2777, 0.2819, 0.8177], ["O", 0.5865, 0.7914, 0.8131], ["O", 0.6796, 0.6913, 0.9726], ["O", 0.9252, 0.6964, 0.7171], ["O", 0.5912, 0.3244, 0.7278], ["O", 0.7186, 0.1892, 0.8917], ["O", 0.201, 0.8983, 0.7751], ["O", 0.8191, 0.6425, 0.8172], ["O", 0.3258, 0.6217, 0.7578], ["O", 0.005, 0.1377, 0.6034], ["O", 0.3568, 0.6439, 0.844], ["Sc", 0.2916, 0.0359, 0.8769], ["Sc", 0.3342, 0.4515, 0.7454], ["Sc", 0.9761, 0.147, 0.6674], ["O", 0.4591, 0.6419, 0.5364], ["Sc", 0.801, 0.0277, 0.8876], ["Sc", 0.5743, 0.5082, 0.7041], ["O", 0.5545, 0.9137, 0.6852], ["O", 0.9579, 0.579, 0.5444], ["O", 0.1778, 0.2397, 0.8756], ["O", 0.1274, 0.1846, 0.7036], ["Sc", 0.2732, 0.6651, 0.5456], ["O", 0.7461, 0.8376, 0.7555], ["Sc", 0.7956, 0.7974, 0.9327], ["O", 0.9451, 0.2868, 0.8528], ["O", 0.7389, 0.5332, 0.7], ["O", 0.0877, 0.1642, 0.5052], ["Sc", 0.5399, 0.8465, 0.8769]]}, "structure_after_r2scan": {"lattice_angstrom": [[11.81, 0.0, 0.0], [0.0, 11.81, 0.0], [0.0, 0.0, 31.212]], "sites_fractional": [["In", 0.0071, 0.0219, 0.4746], ["In", 0.2397, 0.222, 0.4804], ["In", 0.0193, 0.4978, 0.4829], ["In", 0.239, 0.7547, 0.461], ["In", 0.522, 0.0122, 0.468], ["In", 0.7413, 0.2469, 0.4862], ["In", 0.5016, 0.5261, 0.4798], ["In", 0.739, 0.7238, 0.4796], ["P", 0.1345, 0.3695, 0.4313], ["P", 0.3722, 0.1201, 0.4271], ["P", 0.1139, 0.8891, 0.4235], ["P", 0.3806, 0.6298, 0.4236], ["P", 0.6223, 0.3768, 0.4314], ["P", 0.863, 0.1298, 0.43], ["P", 0.6384, 0.8668, 0.4276], ["P", 0.8842, 0.6199, 0.4312], ["In", 0.999, 0.2526, 0.3825], ["In", 0.2513, 0.0015, 0.377], ["In", 0.9938, 0.7465, 0.3794], ["In", 0.2505, 0.4966, 0.3804], ["In", 0.5034, 0.2558, 0.3812], ["In", 0.7544, 0.0009, 0.379], ["In", 0.5053, 0.7537, 0.3777], ["In", 0.7497, 0.4965, 0.3827], ["P", 0.125, 0.125, 0.3311], ["P", 0.375, 0.375, 0.3311], ["P", 0.125, 0.625, 0.3311], ["P", 0.375, 0.875, 0.3311], ["P", 0.625, 0.125, 0.3311], ["P", 0.875, 0.375, 0.3311], ["P", 0.625, 0.625, 0.3311], ["P", 0.875, 0.875, 0.3311], ["In", 0.0, 0.0, 0.2838], ["In", 0.25, 0.25, 0.2838], ["In", 0.0, 0.5, 0.2838], ["In", 0.25, 0.75, 0.2838], ["In", 0.5, 0.0, 0.2838], ["In", 0.75, 0.25, 0.2838], ["In", 0.5, 0.5, 0.2838], ["In", 0.75, 0.75, 0.2838], ["P", 0.125, 0.375, 0.2365], ["P", 0.375, 0.125, 0.2365], ["P", 0.125, 0.875, 0.2365], ["P", 0.375, 0.625, 0.2365], ["P", 0.625, 0.375, 0.2365], ["P", 0.875, 0.125, 0.2365], ["P", 0.625, 0.875, 0.2365], ["P", 0.875, 0.625, 0.2365], ["In", 0.0, 0.25, 0.1892], ["In", 0.25, 0.0, 0.1892], ["In", 0.0, 0.75, 0.1892], ["In", 0.25, 0.5, 0.1892], ["In", 0.5, 0.25, 0.1892], ["In", 0.75, 0.0, 0.1892], ["In", 0.5, 0.75, 0.1892], ["In", 0.75, 0.5, 0.1892], ["P", 0.125, 0.125, 0.1419], ["P", 0.375, 0.375, 0.1419], ["P", 0.125, 0.625, 0.1419], ["P", 0.375, 0.875, 0.1419], ["P", 0.625, 0.125, 0.1419], ["P", 0.875, 0.375, 0.1419], ["P", 0.625, 0.625, 0.1419], ["P", 0.875, 0.875, 0.1419], ["In", 0.0001, 0.9987, 0.0935], ["In", 0.242, 0.2578, 0.0934], ["In", 0.0021, 0.4945, 0.0928], ["In", 0.2582, 0.7441, 0.0935], ["In", 0.4956, 0.0018, 0.0944], ["In", 0.7509, 0.2535, 0.0936], ["In", 0.4954, 0.5055, 0.0931], ["In", 0.7467, 0.7516, 0.0937], ["P", 0.1242, 0.3769, 0.0402], ["P", 0.3684, 0.1303, 0.046], ["P", 0.1315, 0.8705, 0.0478], ["P", 0.3725, 0.6215, 0.0388], ["P", 0.6369, 0.3953, 0.0464], ["P", 0.8731, 0.1252, 0.0445], ["P", 0.6121, 0.8711, 0.0469], ["P", 0.8722, 0.622, 0.047], ["In", 0.0092, 0.2317, 0.9942], ["In", 0.238, 0.0104, 0.9998], ["In", 0.0077, 0.7376, 0.0029], ["In", 0.2206, 0.5286, 0.9858], ["In", 0.5123, 0.2589, 0.0091], ["In", 0.7251, 0.0124, 0.0041], ["In", 0.5104, 0.7407, 0.9908], ["In", 0.742, 0.5315, 0.991], ["Sc", 0.7853, 0.4813, 0.539], ["O", 0.9883, 0.5256, 0.6451], ["Sc", 0.2472, 0.2698, 0.6819], ["O", 0.0987, 0.7827, 0.6823], ["O", 0.8547, 0.8603, 0.8748], ["Hf", 0.0479, 0.9559, 0.9266], ["Sc", 0.4421, 0.8121, 0.5577], ["O", 0.5163, 0.0103, 0.7772], ["O", 0.0514, 0.6899, 0.8298], ["Sc", 0.1543, 0.0809, 0.7581], ["Sc", 0.8576, 0.9799, 0.7601], ["Sc", 0.5634, 0.8544, 0.7482], ["Sc", 0.5542, 0.1419, 0.9219], ["O", 0.1124, 0.9966, 0.8656], ["Hf", 0.7545, 0.8001, 0.8241], ["O", 0.3092, 0.6239, 0.9351], ["O", 0.4489, 0.958, 0.6055], ["O", 0.5367, 0.2243, 0.8054], ["O", 0.7575, 0.8584, 0.6696], ["O", 0.3946, 0.3946, 0.6865], ["Sc", 0.7393, 0.7011, 0.7035], ["O", 0.3837, 0.1164, 0.9109], ["O", 0.5763, 0.9999, 0.875], ["O", 0.3957, 0.8074, 0.7597], ["O", 0.9117, 0.2829, 0.7009], ["O", 0.4855, 0.5751, 0.6494], ["Hf", 0.4049, 0.0092, 0.6678], ["O", 0.3026, 0.8097, 0.5205], ["O", 0.7952, 0.7619, 0.5432], ["Hf", 0.7381, 0.2586, 0.5978], ["Sc", 0.3071, 0.5112, 0.8877], ["Sc", 0.0609, 0.5199, 0.5869], ["O", 0.9655, 0.9289, 0.5287], ["Sc", 0.8091, 0.4981, 0.6425], ["Sc", 0.0592, 0.8698, 0.8244], ["O", 0.9172, 0.8277, 0.7908], ["Sc", 0.5011, 0.2738, 0.6477], ["O", 0.3291, 0.2692, 0.7542], ["O", 0.5767, 0.7451, 0.6027], ["Sc", 0.8649, 0.4086, 0.8159], ["Sc", 0.9395, 0.8304, 0.6725], ["O", 0.1098, 0.6573, 0.7532], ["Sc", 0.2068, 0.7579, 0.634], ["O", 0.1113, 0.7027, 0.5832], ["O", 0.2325, 0.9348, 0.9382], ["O", 0.8872, 0.364, 0.5038], ["O", 0.768, 0.3238, 0.7728], ["O", 0.5029, 0.5, 0.7702], ["Sc", 0.0807, 0.5767, 0.695], ["O", 0.3288, 0.0438, 0.729], ["Sc", 0.3237, 0.2746, 0.9186], ["Sc", 0.0272, 0.642, 0.8976], ["Sc", 0.9803, 0.2565, 0.5472], ["O", 0.1041, 0.229, 0.7892], ["Sc", 0.689, 0.0175, 0.6729], ["O", 0.945, 0.9865, 0.6993], ["O", 0.2171, 0.3992, 0.9376], ["O", 0.9515, 0.315, 0.9402], ["O", 0.3614, 0.356, 0.8662], ["Sc", 0.5405, 0.5629, 0.5866], ["O", 0.7019, 0.5318, 0.5924], ["O", 0.6057, 0.1265, 0.9817], ["O", 0.5417, 0.1213, 0.6844], ["O", 0.712, 0.9667, 0.5956], ["O", 0.7279, 0.9537, 0.9418], ["O", 0.9694, 0.478, 0.7705], ["Sc", 0.7647, 0.5663, 0.8838], ["Hf", 0.9479, 0.655, 0.778], ["Sc", 0.7413, 0.2606, 0.7128], ["O", 0.9238, 0.4847, 0.8745], ["Sc", 0.8057, 0.3181, 0.9017], ["Sc", 0.5716, 0.0325, 0.5684], ["O", 0.5626, 0.691, 0.7154], ["O", 0.9405, 0.8606, 0.9619], ["O", 0.2796, 0.0927, 0.8151], ["O", 0.6755, 0.7365, 0.882], ["O", 0.4761, 0.2933, 0.9457], ["Sc", 0.2657, 0.3523, 0.5674], ["O", 0.8216, 0.1606, 0.548], ["O", 0.22, 0.3521, 0.6293], ["O", 0.0822, 0.6203, 0.9624], ["O", 0.1607, 0.4196, 0.713], ["Sc", 0.9711, 0.766, 0.5519], ["O", 0.0983, 0.3791, 0.5487], ["O", 0.3214, 0.8464, 0.6745], ["Sc", 0.8877, 0.0179, 0.578], ["O", 0.2422, 0.5205, 0.5821], ["O", 0.7905, 0.1405, 0.6444], ["Sc", 0.3279, 0.4952, 0.6389], ["O", 0.1083, 0.7978, 0.897], ["O", 0.8048, 0.6717, 0.6422], ["Sc", 0.1907, 0.5932, 0.8097], ["Sc", 0.6161, 0.0823, 0.8215], ["Sc", 0.0385, 0.3283, 0.7411], ["O", 0.1449, 0.5242, 0.8728], ["O", 0.7348, 0.4507, 0.9329], ["O", 0.5375, 0.9162, 0.5238], ["O", 0.6695, 0.3426, 0.5418], ["O", 0.6737, 0.3409, 0.6508], ["O", 0.2285, 0.4332, 0.7997], ["Sc", 0.2847, 0.7793, 0.9103], ["Sc", 0.0616, 0.3752, 0.8955], ["O", 0.1511, 0.6263, 0.4968], ["Sc", 0.2365, 0.7686, 0.7305], ["Hf", 0.7411, 0.7929, 0.6039], ["O", 0.232, 0.615, 0.6695], ["Sc", 0.6125, 0.3693, 0.7936], ["O", 0.5706, 0.1917, 0.5952], ["Sc", 0.3516, 0.95, 0.7893], ["O", 0.4512, 0.8078, 0.9329], ["Sc", 0.4717, 0.7518, 0.6568], ["O", 0.76, 0.993, 0.8184], ["O", 0.0962, 0.0868, 0.9699], ["O", 0.3549, 0.8846, 0.8568], ["Sc", 0.447, 0.6582, 0.7909], ["Sc", 0.0304, 0.1452, 0.8447], ["O", 0.8711, 0.6521, 0.9229], ["Sc", 0.4971, 0.2839, 0.5392], ["O", 0.3511, 0.7247, 0.604], ["O", 0.6683, 0.5735, 0.5028], ["O", 0.9399, 0.0748, 0.9011], ["O", 0.9216, 0.8545, 0.6068], ["O", 0.3553, 0.1694, 0.6512], ["O", 0.8651, 0.3722, 0.593], ["O", 0.0032, 0.0337, 0.7921], ["O", 0.5831, 0.1429, 0.5086], ["O", 0.3292, 0.2139, 0.5385], ["O", 0.4078, 0.4006, 0.5093], ["O", 0.4453, 0.3918, 0.5968], ["Sc", 0.4708, 0.1749, 0.7464], ["O", 0.7433, 0.0883, 0.7295], ["O", 0.7137, 0.4222, 0.8472], ["Sc", 0.2639, 0.2745, 0.8186], ["O", 0.5711, 0.783, 0.8129], ["O", 0.6702, 0.6858, 0.9716], ["O", 0.9089, 0.6911, 0.7169], ["O", 0.5769, 0.3172, 0.7283], ["O", 0.7027, 0.1812, 0.8892], ["O", 0.184, 0.892, 0.7759], ["O", 0.8063, 0.6349, 0.8169], ["O", 0.3099, 0.6147, 0.7573], ["O", 0.9946, 0.1312, 0.6037], ["O", 0.3416, 0.6375, 0.8435], ["Sc", 0.2788, 0.0273, 0.8775], ["Sc", 0.321, 0.4441, 0.7464], ["Sc", 0.9625, 0.1411, 0.6677], ["O", 0.4495, 0.6328, 0.537], ["Sc", 0.7882, 0.0202, 0.8874], ["Sc", 0.5594, 0.5011, 0.7049], ["O", 0.5399, 0.9061, 0.6856], ["O", 0.9442, 0.5774, 0.5429], ["O", 0.1622, 0.2361, 0.8753], ["O", 0.1123, 0.1769, 0.7048], ["Sc", 0.2652, 0.6525, 0.5449], ["O", 0.7305, 0.8308, 0.7553], ["Sc", 0.783, 0.791, 0.9331], ["O", 0.9272, 0.2801, 0.8522], ["O", 0.7234, 0.5258, 0.7], ["O", 0.0803, 0.1616, 0.5053], ["Sc", 0.5254, 0.8394, 0.8768]]}, "definitions": "The barrier for holes is the channel's valence edge less the insulator's, and that for electrons is the insulator's conduction edge less the channel's. By our own rule, the glass's valence edge passes over one filled level for every 20 anions, which in oxides usually puts it 0.2 to 0.7 eV under the highest, and with nitrogen can put it further. Its conduction edge passes over up to as many empty levels that are spread over fewer than ten atoms.", "run_times": ["r²SCAN and HSE06 on the channel's crystal in our DFT code (8 atoms): 28 s on 16 vCPUs (AMD EPYC).", "melt, quench and vibrations of the glass with PET-MAD, 6 runs (102 atoms): 848 to 882 s each on 4 vCPUs (Intel Xeon).", "r²SCAN relaxation of the glass in our DFT code, 6 runs (102 atoms): 96 to 300 s each on 16 vCPUs (AMD EPYC, Intel Xeon).", "levels of the glass in our DFT code, once with HSE06 and twice with dielectric-dependent PBE0, 6 runs (102 atoms): 408 to 604 s each on 16 vCPUs (AMD EPYC, Intel Xeon).", "melt and quench of the insulator on the channel with PET-MAD, 10 runs (248 atoms): 587 to 1,002 s each on 16 vCPUs (AMD EPYC, Intel Xeon).", "r²SCAN relaxation of the stack in our DFT code, 10 runs (248 atoms): 270 to 643 s each on 16 vCPUs (AMD EPYC, Intel Xeon)."]}